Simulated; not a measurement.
{"formula": "SbB3O6", "space_group": "C2", "property": "quasiparticle band gap", "method": {"name": "G₀W₀ from r²SCAN, without phonons or spin–orbit coupling, but for the values that name the coupling", "program": "dft", "known_error": "In our tests on 25 oxides such as SnO₂, CaO and LaAlO₃, G₀W₀ from r²SCAN missed 12 measured band gaps by 0.4 eV on average, either way, and lay 0.3 above 13 edges of absorption."}, "notes": ["For the gap with spin–orbit coupling, each band edge is moved as the coupling moves it in r²SCAN.", "Excitons absorb light below this gap: by some tens of meV in a covalent semiconductor, by up to several tenths of an eV in an oxide, and by 1 to 4 eV where molecular ions or separate groups, such as NO₂⁻ or VO₄³⁻, hold them.", "The DFT code gives the quasiparticle levels, and our own scripts extrapolate them in plane waves and k-points and interpolate them onto a denser mesh of k-points.", "Coordinates of k are in the reciprocal axes of the conventional cell."], "structure": {"cell": {"a": 7.122, "b": 5.016, "c": 6.421, "beta": 105.62}, "sites": [["Sb", "2a", 0, 0, 0], ["B", "2b", 0, 0.7339, 0.5], ["B", "4c", 0.2454, 0.5781, 0.302], ["O", "4c", 0.0932, 0.9133, 0.6876], ["O", "4c", 0.1481, 0.5671, 0.4536], ["O", "4c", 0.1984, 0.7259, 0.1166]], "relaxed_in": "r²SCAN", "starting_structure": "a calculated one, made by putting other elements into a structure from the Materials Project or the Crystallography Open Database and relaxing it with the learned potential PET-OMat"}, "values": {"band_gap_eV": 6.56, "gap_type": "indirect", "valence_top_at": "zone-boundary point k = (1, 0, −0.5)", "conduction_bottom_at": "zone-boundary point k = (0, 0, 0.5)", "least_direct_gap_eV": 7.13, "least_direct_gap_at": "zone-boundary point k = (1, 0, 0)", "numerical_error_eV": 0.09, "quasiparticle_weight_at_valence_top": 0.81, "quasiparticle_weight_at_conduction_bottom": 0.84, "gap_between_the_same_states_in_r²SCAN_eV": 4.46, "gap_between_the_same_states_with_bare_exchange_eV": 12.4, "band_gap_with_spin_orbit_eV": 6.53, "least_direct_gap_with_spin_orbit_eV": 7.08}, "ground_state": {"method": "r²SCAN", "program": "dft", "energy_above_hull_meV_per_atom": 0, "band_gap_eV": 4.46, "band_gap_with_spin_orbit_eV": 4.43, "magnetic_order": "none"}, "notes_on_the_results": {"notes": ["On 72 k-points, with the screening and the empty bands cut off at 100 eV, G₀W₀'s gap is an unconverged 6.14 eV. Extrapolating the mesh, from 32 and 72 points, changes that by −0.01 eV. Extrapolating the basis, by runs with harder PAW files and cutoffs of up to 260 eV on a coarser mesh, and by a remainder that is fitted to higher cutoffs in small cells, changes it by +0.42 eV. The numerical error is about ±0.09 eV, mostly from the basis."]}, "run_times": {"this_property": ["G₀W₀@r²SCAN quasiparticle energies with their ground state, 5 runs (10 atoms): from 7 s (4 k-points, 281 bands, 100 eV screening cutoff) to 26 s (4 k-points, 1,084 bands, 260 eV screening cutoff) on 4 vCPUs (Intel Xeon), summing to 94 s.", "G₀W₀@r²SCAN quasiparticle energies with their ground state (10 atoms, 72 k-points, 281 bands, 100 eV screening cutoff): 12 s on 16 vCPUs (AMD EPYC).", "r²SCAN single point with band energies, 2 runs (10 atoms, 96 k-points): 9 s (bands at 3 k-points) and 14 s (bands at 28 k-points) on 4 vCPUs (Intel Xeon).", "r²SCAN+SOC single point with band energies (10 atoms, 96 k-points, with a search for the band edges over many further k-points): 5 s on 16 vCPUs (AMD EPYC).", "Together these used 12 vCPU-minutes."]}}